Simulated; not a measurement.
{"formula": "Co8Si", "space_group": "I4/mmm", "property": "magnetocrystalline anisotropy and orbital moments", "method": {"name": "r²SCAN with spin–orbit coupling, in the projected form, by second variation, summed by tetrahedra, without the spins' canting", "program": "dft", "known_error": "On 20 ferromagnetic metals in our tests, given their measured structures and orders, it had the measured easy direction for 16 and the anisotropy constant within a factor of two for 10, but another order can reverse its sign. r²SCAN has no unique form for spins that can tilt. On 60 random magnets with small cells, in the DFT code but with smearing, older PAW data and coarser k-meshes, the spin–orbit part in its multicollinear form, which we trust less, differed from the projected form's by a median of 21%, and had the other sign for 6."}, "notes": ["The anisotropy is for 0 K, and includes the dipolar energy. We haven't tested the orbital moments against measurements.", "An element's sites are numbered as they come in the structure.", "The remaining notes are on the crystal's structure and ground state.", "r²SCAN puts the magnetic metals Cr, Fe and Co too low in energy beside many of their compounds, so one that has been made can seem unstable, most of all where that element is among its competing phases.", "r²SCAN can give a metal moments that are too large, or that the real one lacks, and can choose the wrong order."], "structure": {"cell": {"a": 7.429, "c": 3.535}, "sites": [["Co", "8h", 0.3322, 0.3322, 0], ["Co", "8i", 0.336, 0, 0], ["Si", "2a", 0, 0, 0]], "relaxed_in": "r²SCAN", "starting_structure": "a calculated one from the Alexandria database"}, "values": {"anisotropy_constant_MJ_per_m3": -0.39, "anisotropy_energy_meV_per_magnetic_atom": -0.03, "easy_plane_at_right_angles_to": "c", "direction_is_clear_of_the_k_point_error": true, "field_that_turns_it_out_of_the_plane_T": 0.61, "spin_magnetisation_T": 1.62, "orbital_moments_μB": {"spins along c": {"Co1": 0.068, "Co2": 0.064, "Si": -0.003}, "spins along a": {"Co1": 0.065, "Co2": 0.069, "Si": -0.002}}}, "ground_state": {"method": "r²SCAN", "program": "dft", "energy_above_hull_meV_per_atom": 55, "magnetic_order": "ferromagnetic"}, "notes_on_the_results": {"notes": ["Spin–orbit coupling is added to the collinear state by second variation. In r²SCAN the spin moments within atomic spheres are Co1 1.77, Co2 1.82, Si −0.05 μB.", "The spins lie in the plane at right angles to c. Along c they cost 0.0298 meV per magnetic atom more, so K = −0.391 MJ/m³, to within about 0.022 from the k-points and how they are summed.", "In meV per magnetic atom, the energy along a less that along c is made of −0.0276 from spin–orbit coupling in second variation with smearing, −0.0033 from removing the smearing and +0.0012 from the dipolar fields between the atoms (without a sample's shape). Half the change in each element's spin–orbit energy is Co −0.0271, Si −0.0004. That splits what two elements cause together equally between them, and would add up to the first part if second order were exact.", "Orbital moments are means over a site's atoms, projected on orthogonalised (Löwdin) atomic orbitals, in second variation, and positive where parallel to the atom's spin.", "As a magnet it has no easy axis, and so no magnetic hardness.", "The dipolar part is summed over the spin density of the run without spin–orbit coupling. It leaves out each atom's field on itself, taking an atom to be all the points that lie nearest to it.", "In its projected form, r²SCAN sees the spin density only along the direction that is being tested, so a tilt of the spins away from that direction has no exchange field. Symmetry lets the spins cant when they lie along some of these directions. The projected form leaves out the energy of that canting, which can exceed the whole anisotropy, and reverse its sign.", "The finest k-mesh has 10,125 points. The directions' energies are summed on it by tetrahedra, which have no smearing but converge more slowly with the k-mesh. The density, the spin and orbital moments and the elements' shares have a Gaussian smearing of 0.1 eV. The PAW data and the cutoff, of 561 eV, are the defaults of the DFT code."]}, "run_times": {"this_property": ["r²SCAN single point (9 atoms, 375 k-points, spin-polarised): 46 s on 4 vCPUs (Intel Xeon).", "NumPy and SciPy, dipolar sum over the spin density: 7 s on 4 vCPUs (Intel Xeon).", "r²SCAN single point with force-theorem magnetic anisotropy, continued from the converged state, 2 runs (9 atoms, 375 k-points, spin-polarised): 4.9 min (3,000-point k-mesh for the non-self-consistent bands) and 11 min (10,125-point k-mesh for the non-self-consistent bands) on 4 vCPUs (Intel Xeon).", "Together these used 69 vCPU-minutes."]}}